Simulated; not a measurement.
{"formula": "K3IrF6", "space_group": "P2_1/c", "property": "refractive index and optical absorption", "method": {"name": "r²SCAN with spin–orbit coupling, by independent particles, with the shift that would give HSE06's gap without the coupling, and without excitons, local fields or phonons", "program": "dft", "known_error": "In our tests it missed 15 measured gaps of compounds of Tl, Pb or Bi by 0.4 eV on average, mostly too low, and eight refractive indices were 4% too high."}, "notes": ["Each transition is smeared by 0.1 eV, which limits how well an onset is placed.", "If this gap lies between the filled and the empty d levels of Ir, excitations within that shell can absorb light far below it.", "The onsets share the error of HSE06's gap. We have no test on such crystals, and in our tests on nine compounds of Pd, Pt or Ir without moments, none an oxide, fluoride or chloride, HSE06 missed the measured gap by 0.3 eV on average, either way.", "The remaining notes are on the crystal's structure and ground state.", "In our tests on compounds of Rh, Ir, Pd, Pt or Au with oxygen or a halogen, the gap in r²SCAN was typically 30 to 50% narrower than HSE06's, which may itself be too wide.", "With spin–orbit coupling a gap in r²SCAN is usually too narrow, so it needn't be nearer the real one than the gap without."], "caution": "Some of these results are doubtful; see the notes after them.", "values": {"refractive_index_at_long_wavelengths": 1.48, "electronic_permittivity": 2.2, "refractive_index_at_589_nm": 1.49, "birefringence_at_long_wavelengths": 0.005, "birefringence_at_589_nm": 0.005, "abbe_number": 79, "onset_of_direct_absorption_at_1_per_μm_eV": 8.35, "onset_above_band_gap_eV": 3.88, "onset_of_direct_absorption_at_10_per_μm_eV": 9.09, "direct_absorption_at_589_nm_per_μm": 0, "efficiency_of_an_ideal_solar_cell_0.5_μm_thick_by_direct_absorption_percent": 0.0}, "structure": {"cell": {"a": 6.076, "b": 6.374, "c": 10.565, "beta": 124.47}, "sites": [["K", "2a", 0, 0, 0], ["K", "4e", 0.2692, 0.0597, 0.7503], ["Ir", "2d", 0.5, 0, 0.5], ["F", "4e", 0.1816, 0.0397, 0.2819], ["F", "4e", 0.277, 0.6759, 0.046], ["F", "4e", 0.3935, 0.2356, 0.0586]], "relaxed_in": "r²SCAN", "starting_structure": "a calculated one from the Alexandria database"}, "ground_state": {"method": "r²SCAN", "program": "dft", "energy_above_hull_meV_per_atom": 13, "magnetic_order": "none"}, "notes_on_the_results": {"notes": ["Every transition is moved up by 1.66 eV, which without the coupling would make the least direct gap 4.81 eV, as in HSE06. The coupling narrows r²SCAN's least direct gap by 0.33 eV, to 2.81 eV, which the shift makes 4.47 eV. It narrows r²SCAN's band gap by 0.33 eV, and the same change turns the 4.79 eV in HSE06 into 4.47 eV.", "Direct absorption that is under 1 per μm, but can still matter in a thick piece, begins at the least direct gap of 4.47 eV.", "Some polarisation reaches 1 per μm at 5.32 eV, but from 5.40 to 8.29 eV none does, and only at 8.37 eV do they all. The first polarisation lies along b and the last nearly perpendicular to the ab plane, 90° apart. In between, the strongest absorption falls back to 0.05 per μm, at 5.67 eV.", "Up to 11 eV, the mean ε₂, smoothed by 0.1 eV, has peaks of 3.5 at 9.4 eV and 6.0 at 10.2 eV.", "Without the coupling, by the same functional and shift, absorption would reach 1 per μm at 4.91 eV, which is 0.12 eV above its band gap of 4.79 eV; the index at 589 nm would be 1.50; the Abbe number would be 77.6; a film's efficiency would be 0.0%.", "A weaker band lies below the main absorption, and the onset at 1 per μm may be either's.", "The remaining notes are on the crystal's structure and ground state.", "The crystal lies 13 meV per atom above another structure of this formula, one built by analogy with a form of K₃IrCl₆, in space group P2_1/c too but with its atoms arranged differently."]}, "run_times": {"this_property": ["r²SCAN single point (20 atoms, 36 k-points): 12 s on 4 vCPUs (Intel Xeon).", "HSE06 single point with band energies (20 atoms, 18 k-points, bands at 6 k-points): 24 s on 16 vCPUs (Intel Xeon).", "r²SCAN+SOC single point with band energies (20 atoms, 36 k-points, with a search for the band edges over many further k-points): 13 s on 16 vCPUs (AMD EPYC).", "r²SCAN+SOC single point with independent-particle optics (20 atoms, 96 k-points, 768-point k-mesh for the optics, 330 bands): 7.0 min on 16 vCPUs (AMD EPYC).", "r²SCAN single point with independent-particle optics (20 atoms, 96 k-points, 768-point k-mesh for the optics, 165 bands): 75 s on 16 vCPUs (Intel Xeon).", "r²SCAN single point with independent-particle optics (20 atoms, 60 k-points, 165 bands, k·p interpolation between the k-points): 82 s on 4 vCPUs (Intel Xeon).", "Together these used 2.5 vCPU-hours."]}}